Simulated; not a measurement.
{"formula": "Ta2Al", "space_group": "P4_2/mnm", "property": "Bader charges", "method": {"name": "r²SCAN, with Bader's analysis of the density", "program": "our DFT code", "known_error": "In our tests on over 100 crystals, our DFT code's and VASP's mean charges of an element differed by 0.01 e in the median, and by about 0.3 e at most, in perchlorates, where our DFT code's match a calculation with all the electrons."}, "notes": ["Sites are numbered by element in the order of the structure's list, and are given only where an element's atoms differ by 0.05 e or more.", "A Bader charge is not an oxidation state: in a salt it's usually smaller, and in an alloy it also counts how the atoms share the space.", "Our own script averages the atoms' charges, and gives any maximum of the density on a bond between two like atoms of a non-metal or metalloid to those atoms.", "Electrons between the atoms, as in an electride, count as an atom's unless the density has a maximum there.", "The values leave out spin–orbit coupling."], "caution": "The crystal's structure or ground state is in some doubt; see the notes after the results.", "values": {"mean_charges_e": {"Ta": 0.03, "Al": -0.06}, "charges_of_unlike_sites_e": {"Ta1": 0.15, "Ta2": 0.0, "Ta3": 0.0, "Al1": -0.44, "Al2": 0.03}, "mean_basin_volumes_Å3": {"Ta": 18.4, "Al": 14.1}}, "structure": {"cell": {"a": 9.904, "c": 5.188}, "sites": [["Ta", "4f", 0.3978, 0.3978, 0], ["Ta", "8i", 0.1291, 0.4644, 0], ["Ta", "8j", 0.1814, 0.1814, 0.2518], ["Al", "2a", 0, 0, 0], ["Al", "8i", 0.0664, 0.7377, 0]], "relaxed_in": "r²SCAN", "starting_structure": "a calculated one from the Materials Project"}, "ground_state": {"method": "r²SCAN", "program": "our DFT code", "energy_above_hull_meV_per_atom": 0, "magnetic_order": "none"}, "notes_on_the_results": {"notes": ["The remaining notes are on the crystal's structure and ground state.", "Learned potentials relaxed some other structures of this formula and put them higher, and DFT didn't calculate them, so one may still be lower."]}, "run_times": {"this_property": ["Our DFT code, r²SCAN single point with Bader charges (30 atoms, 180 k-points): 45 s on 16 vCPUs (AMD EPYC)."]}}